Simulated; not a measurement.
{"formula": "SnO2", "space_group": "P4_2/mnm", "property": "pair of antisites", "of": {"defect": "O and Sn on each other's sites", "charge": 0}, "method": {"name": "r²SCAN supercell, relaxed in a fixed cell", "program": "dft", "known_error": "It wasn't checked against measurement; in seven tests a larger cell changed it by up to 0.34 eV, and may change it by more where the two atoms aren't neighbours or leave their sites."}, "notes": ["DFT relaxed at least one pair, and any others may have been relaxed only by a learned potential (PET-OMat).", "Only the neutral defect was calculated, though in a crystal with a gap a charged one may cost less.", "The values leave out spin–orbit coupling.", "The remaining notes are on the crystal's structure and ground state.", "The gap of an oxide of Zn, Cd, In or tetravalent Sn in r²SCAN is often half the real one."], "caution": "Some of these results are doubtful; see the notes after them.", "values": {"energy_to_exchange_two_nearby_atoms_eV": null}, "structure": {"cell": {"a": 4.76, "c": 3.201}, "sites": [["Sn", "2a", 0, 0, 0], ["O", "4f", 0.3059, 0.3059, 0]], "relaxed_in": "r²SCAN", "starting_structure": "a measured one from the Crystallography Open Database"}, "ground_state": {"method": "r²SCAN", "program": "dft", "energy_above_hull_meV_per_atom": 0, "magnetic_order": "none"}, "notes_on_the_results": {"notes": ["Its energy isn't settled. No pair that was calculated stays exchanged: on relaxing, an atom goes back to its own site."]}, "run_times": {"this_property": ["The learned potential PET-OMat, relaxations of a supercell with an antisite pair, 2 runs (96 atoms): 32 s (1 defect position) and 1.7 min (2 defect positions) on 16 vCPUs.", "r²SCAN relaxation in a fixed cell, 3 runs (96 atoms, 4 k-points): from 10 min (13 steps) to 15 min (39 steps) on 16 vCPUs, summing to 39 min.", "r²SCAN single point, 6 runs (96 atoms, 4 k-points, spin-polarised): 73 s to 2.3 min each on 16 vCPUs (AMD EPYC), summing to 9.0 min.", "r²SCAN single point, 2 runs (6 atoms): 2 s (64 k-points) and 3 s (432 k-points) on 4 vCPUs (AMD EPYC).", "Together these used 13 vCPU-hours.", "Its runs, timed or not, include those on the perfect crystal."]}}